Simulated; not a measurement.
{"formula": "Ta2Fe3Pt4", "space_group": "C2/m", "property": "relaxed structure and formation energy", "method": {"name": "r²SCAN", "program": "dft", "known_error": "On magnetic metals in our tests, it missed measured formation enthalpies by 0.08 eV per atom and volumes by 2% on average. Its competing phases and elements may have used any of our builds. Put on one zero, their energies agreed within 0.13 meV per atom in nine of ten, but about one magnetic run in fifty ended in another state."}, "notes": ["A learned potential took the relaxation's first steps, and DFT finished it. No distortion of lower symmetry was looked for, except any that an order of spins or orbitals brings, so the crystal may be unstable against one.", "The values with spin–orbit coupling rest on a further run, with no atom moved and the spins started along c. All the others leave it out.", "The hull is built from a list of measured and predicted phases of these elements, in the same method. Most of those were relaxed by a learned potential and then loosely by DFT, which in a few left the potential's cell as it was.", "In our tests the cohesive energies of 22 transition metals missed by 0.4 eV per atom on average, and a compound carries its elements' errors in proportion.", "The states at the Fermi level are averaged over about 0.1 eV.", "A label such as Fe1 counts that element's sites, in the structure's order.", "The formation energy is relative to bcc Ta, ferromagnetic bcc Fe and fcc Pt.", "Our list of phases has no other structure of this formula, so none was compared.", "r²SCAN puts the magnetic metals Cr, Fe and Co too low in energy beside many of their compounds, so one that has been made can seem unstable, most of all where that element is among its competing phases. In our tests, the formation energies of CoSb, Co₂P, Zr₂Co, HfCo₂, FeGe, FeSi and Cr₃Si lay about 0.1 to 0.2 eV per atom above measured ones, but those of Pt's alloys with Cr or Fe (CrPt₃, FePt, FePt₃ and Fe₃Pt) lay about as far below.", "r²SCAN can give a metal moments that are too large, or that the real one lacks, and can choose the wrong order."], "structure": {"cell": {"a": 8.802, "b": 3.84, "c": 8.256, "beta": 108.52}, "sites": [["Ta", "4i", 0.3324, 0, 0.7769], ["Fe", "2a", 0, 0, 0], ["Fe", "4i", 0.3366, 0, 0.4477], ["Pt", "4i", 0.0072, 0, 0.3356], ["Pt", "4i", 0.3336, 0, 0.1123]], "relaxed_in": "r²SCAN", "before_relaxation": {"source": "a calculated one from the Alexandria database", "space_group": "C2/m", "cell": {"a": 8.823, "b": 3.884, "c": 8.242, "beta": 109.27}, "sites": [["Ta", "4i", 0.331, 0, 0.7746], ["Fe", "2a", 0, 0, 0], ["Fe", "4i", 0.337, 0, 0.4493], ["Pt", "4i", 0.0083, 0, 0.3361], ["Pt", "4i", 0.3336, 0, 0.1124]]}}, "values": {"formation_energy_eV_per_atom": -0.476, "energy_above_hull_meV_per_atom": 68, "cohesive_energy_eV_per_atom": 6.32, "band_gap_eV": 0.0, "states_at_fermi_level_per_eV_per_atom": 0.52, "unenhanced_sommerfeld_coefficient_mJ_per_K2_per_mol_of_atoms": 1.24, "density_g_per_cm3": 16.44, "volume_Å3_per_atom": 14.7, "magnetic_order": "ferromagnetic", "kind_of_order_is_decided_in_this_method": true, "net_moment_μB_per_formula_unit": 8.34, "formation_energy_with_spin_orbit_eV_per_atom": -0.472, "band_gap_with_spin_orbit_eV": 0.0, "states_at_fermi_level_with_spin_orbit_per_eV_per_atom": 0.53, "dimensions_of_bonding": 3, "is_polar": false, "nearest_neighbours_Å": {"Fe–Pt": 2.69, "Ta–Pt": 2.72, "Ta–Fe": 2.73}, "neighbours": {"Ta": "7 Pt at 2.72 to 2.83 Å and 5 Fe (1 at 2.73, 2 at 2.74 and 2 at 2.75 Å) [cuboctahedron]", "Fe1": "4 Ta at 2.74 Å and 8 Pt (6 at 2.75 and 2 at 2.78 Å) [cuboctahedron]", "Fe2": "6 Pt at 2.69 to 2.77 Å, 3 Fe (1 at 2.73 and 2 at 2.76 Å) and 3 Ta (1 at 2.73 and 2 at 2.75 Å) [cuboctahedron]", "Pt1": "6 Fe (2 at 2.69, 2 at 2.75 and 2 at 2.77 Å), 3 Ta (2 at 2.72 and 1 at 2.83 Å) and 3 Pt at 2.76 Å [cuboctahedron]", "Pt2": "4 Ta (2 at 2.74, 1 at 2.77 and 1 at 2.79 Å), 4 Fe (2 at 2.75, 1 at 2.76 and 1 at 2.78 Å) and 4 Pt (2 at 2.75 and 2 at 2.76 Å) [cuboctahedron]"}, "shortest_distances_of_other_pairs_Å": {"Ta–Ta": 3.84}, "lowest_mixture_of_other_formulas": [{"formula": "TaPt2", "space_group": "Cmcm", "share_of_atoms": 0.667, "formation_energy_eV_per_atom": -0.817, "structure_is_from": "the Materials Project"}, {"formula": "Fe", "share_of_atoms": 0.333}], "energy_above_that_mixture_meV_per_atom": 68}, "run_times": {"relaxation_and_ground_state": ["The learned potential PET-OMat, first guess at the structure, which DFT may not use (9 atoms): 9 s on 4 vCPUs (Intel Xeon).", "r²SCAN single point, 2 runs (9 atoms): 13 s (72 k-points, spin-polarised) and 14 s (320 k-points, light settings) on 4 vCPUs (AMD EPYC).", "r²SCAN single point, 19 runs (spin-polarised): from 10 s (9 atoms, 320 k-points, light settings) to 58 s (36 atoms, 100 k-points, light settings) on 16 vCPUs (AMD EPYC), summing to 7.2 min.", "r²SCAN relaxation, 4 runs (spin-polarised): from 19 s (9 atoms, 288 k-points, 6 steps) to 64 s (18 atoms, 140 k-points, 8 steps) on 16 vCPUs (AMD EPYC), summing to 2.7 min.", "r²SCAN single point with band energies (9 atoms, 675 k-points, bands at 482 k-points, spin-polarised): 26 s on 16 vCPUs (AMD EPYC).", "r²SCAN single point with density of states (9 atoms, 144 k-points, 1,152-point k-mesh for the density of states, spin-polarised): 25 s on 16 vCPUs (AMD EPYC).", "r²SCAN+SOC single point with density of states (9 atoms, 144 k-points, 1,152-point k-mesh for the density of states): 59 s on 16 vCPUs (AMD EPYC).", "Together these used 3.2 vCPU-hours."]}}